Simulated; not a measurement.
{"material": "amorphous Al₀.₆Ga₀.₄O₁.₅ on monolayer MoS₂", "family": "amorphous insulators on monolayer channels", "design": {"channel": "MoS2", "host": "Al", "guest": "Ga", "share": 0.4, "nitrogen": 0}, "what": "one periodic stack of amorphous Al₀.₆Ga₀.₄O₁.₅ and monolayer MoS₂, with two interfaces", "formula": "Al32Ga22Mo12H8O85S24", "method": "A stack is periodic, with one perfect trigonal prismatic sheet of 12 formula units between the two faces of a film of the insulator. The film was melted and quenched alone by the learned potential PET-MAD, with every mass set to 25 u, and four hydrogens on each face, which extra anions balance (two H₂O in an oxide). Restraints kept it within 21 Å, the anions apart, and each hydrogen on an anion near its face. That potential, with D3's dispersion, laid the sheet on the film and set the stack's height. Then r²SCAN+rVV10 relaxed its atoms for up to about eight steps at Γ, and r²SCAN at one other k-point lined up the sheet and the film's middle by the potentials at their atoms. The insulator's edges are medians over 6 cells of the glass alone, which PET-MAD quenched and r²SCAN relaxed. They are from PBE0 with 1/ε∞ of exact exchange, in one snapshot of PET-MAD's zero-point and 300 K vibrations. The sheet is cut from the 2H crystal, as r²SCAN+rVV10 relaxes that. Its edges are the free sheet's in HSE06, each moved as spin–orbit coupling moves r²SCAN's. The code is our DFT code, but for the crystal, the spin–orbit shifts and the glass's ε∞, which are VASP's.", "check_against_measurements": {"summary": "This method failed its check, against 20 barriers for holes by photoemission on MoS₂ and WS₂ of one or more layers. A change of insulator was 1.31 eV off (root mean square), where 0.5 was allowed and predicting no change gives 1.28. The values were 1.0 eV off, and the worst, one each of TiO₂ and ZnO, 2.5 eV. Three changes of channel on silica were 0.95 eV off, against 0.57. Six conduction edges by internal photoemission were from 0.4 eV too low to 1.4 eV too high. These figures are from before hydrogen was tethered to the anions in the melt. The channel's gap, which the barrier for electrons subtracts, is unchecked, as are the density, the permittivity and the bonds.", "properties": {}}, "caveats": ["The barriers rest on the dipoles of the film's faces, which the potential and the assumed amount of hydrogen set, and the standard errors leave that out. The potential feels no long-range field, and nothing keeps a film unpolarised. So a stack's barriers are for the film's middle, between faces whose own can differ by 2 eV. An insulator that is grown on a sheet may meet it quite differently, and its screening of the sheet's gap isn't included.", "A stack has a gap if r²SCAN gives it over 0.3 eV at its one k-point. The others are averaged in, and the mean is unsound if they are the majority.", "By our own rule, a cell is partly crystallised if its cations' strongest Bragg peak is over half a perfect crystal's. Glassy ones have 0.15 to 0.4 of it, and some lie between.", "The hybrid's gaps of these glasses can miss those of real films by about 2 eV either way. Silica's is 9.9 eV against a measured 8.9 (Afanas'ev and Stesmans, 2000).", "The quick quench leaves defects in some films, such as molecules of water, or silicon with under four anions."], "against_photoemission": "This very pair wasn't compared. In the check's Al₂O₃ on monolayer MoS₂, the insulator's conduction edge over the channel's valence edge is 0.31 eV above one group's measured value, and the barrier for holes is 0.61 eV below one group's measured value. In the check's Al₂O₃ on multilayer MoS₂, the barrier for holes is within 0.1 eV of the median of 2 series of measurements (whose values span 0.0 eV). In the check's Al₀.₇₁Hf₀.₂₉O₁.₆₅ on multilayer MoS₂, the barrier for holes is 0.25 eV below one group's measured value. This design may miss by another amount.", "this_stack": {"electron_barrier_ev": 0.621, "hole_barrier_ev": 3.374, "r2scan_gap_at_one_k_point_ev": 2.091}, "mean_of_all_stacks": {"electron_barrier_ev": 1.275, "hole_barrier_ev": 2.723, "percent_with_a_gap": 100.0}, "partly_crystallised": false, "strongest_bragg_peak_of_the_cations": 0.225, "closest_pair_across_without_hydrogen": {"atoms": "S–O", "angstrom": 2.83}, "hydrogens_on_no_anion": 0, "oxygens_with_two_or_more_hydrogens": 0, "quench_ps": 15.3, "structure_from_learned_potential": {"lattice_angstrom": [[11.0, 0.0, 0.0], [-5.5, 9.526, 0.0], [0.0, 0.0, 25.642]], "sites_fractional": [["Mo", 0.1445, 0.6433, 0.064], ["S", 0.8093, 0.3097, 0.0034], ["S", 0.8113, 0.3117, 0.1247], ["Mo", 0.311, 0.9776, 0.065], ["S", 0.9775, 0.6437, 0.0034], ["S", 0.9775, 0.6427, 0.1235], ["Mo", 0.1438, 0.1439, 0.0644], ["S", 0.8098, 0.8101, 0.0037], ["S", 0.8104, 0.8105, 0.1249], ["Mo", 0.3097, 0.4763, 0.0646], ["S", 0.9767, 0.1433, 0.0035], ["S", 0.9766, 0.1446, 0.1246], ["Mo", 0.4754, 0.8092, 0.0653], ["S", 0.1438, 0.4768, 0.0034], ["S", 0.1428, 0.4767, 0.1247], ["Mo", 0.478, 0.312, 0.0654], ["S", 0.1446, 0.9767, 0.0042], ["S", 0.1426, 0.977, 0.1252], ["Mo", 0.6441, 0.6431, 0.0645], ["S", 0.3115, 0.3106, 0.0042], ["S", 0.3095, 0.3103, 0.1255], ["Mo", 0.8099, 0.9766, 0.0644], ["S", 0.477, 0.6437, 0.0041], ["S", 0.4772, 0.6427, 0.1253], ["Mo", 0.6434, 0.1445, 0.0647], ["S", 0.3112, 0.8114, 0.0041], ["S", 0.3091, 0.8097, 0.1256], ["Mo", 0.8098, 0.4764, 0.0639], ["S", 0.4773, 0.1466, 0.0051], ["S", 0.4776, 0.145, 0.126], ["Mo", 0.9768, 0.81, 0.0642], ["S", 0.6429, 0.4766, 0.0038], ["S", 0.6457, 0.4786, 0.1253], ["Mo", 0.9766, 0.3107, 0.0638], ["S", 0.6405, 0.9751, 0.0051], ["S", 0.6436, 0.9773, 0.1255], ["Ga", 0.8375, 0.0538, 0.7007], ["O", 0.8232, 0.2896, 0.7565], ["O", 0.3945, 0.1914, 0.3174], ["O", 0.4084, 0.8163, 0.5373], ["O", 0.8389, 0.5757, 0.5167], ["O", 0.6992, 0.9538, 0.5066], ["Ga", 0.3373, 0.4618, 0.5269], ["O", 0.1644, 0.8407, 0.535], ["O", 0.9299, 0.4232, 0.4341], ["Al", 0.7778, 0.6754, 0.4853], ["O", 0.5134, 0.8246, 0.4268], ["O", 0.1609, 0.2988, 0.5218], ["O", 0.1231, 0.4947, 0.7762], ["O", 0.276, 0.144, 0.8032], ["Al", 0.4019, 0.1926, 0.4882], ["O", 0.4127, 0.7682, 0.676], ["O", 0.8165, 0.7571, 0.5871], ["Ga", 0.1411, 0.7559, 0.3814], ["O", 0.1916, 0.1273, 0.9002], ["Ga", 0.3145, 0.5494, 0.4107], ["Al", 0.8283, 0.2985, 0.6335], ["O", 0.4829, 0.2704, 0.4237], ["Al", 0.9851, 0.6267, 0.6957], ["Al", 0.8817, 0.2394, 0.4318], ["Al", 0.9187, 0.8579, 0.3625], ["O", 0.9535, 0.7234, 0.2389], ["Al", 0.2224, 0.7191, 0.5107], ["Al", 0.159, 0.8257, 0.6037], ["O", 0.3404, 0.951, 0.6231], ["O", 0.0051, 0.9439, 0.3027], ["O", 0.4941, 0.5813, 0.3891], ["O", 0.9922, 0.1971, 0.73], ["Al", 0.3545, 0.1734, 0.7373], ["Ga", 0.5478, 0.2349, 0.3636], ["O", 0.7145, 0.5656, 0.4284], ["Al", 0.6476, 0.2027, 0.7292], ["Ga", 0.8257, 0.5872, 0.5903], ["O", 0.4081, 0.5715, 0.5865], ["Ga", 0.5129, 0.4513, 0.431], ["O", 0.624, 0.6835, 0.5071], ["O", 0.2698, 0.4414, 0.8838], ["O", 0.9489, 0.3754, 0.8656], ["O", 0.5071, 0.9056, 0.8338], ["O", 0.2173, 0.2546, 0.6174], ["O", 0.9734, 0.4573, 0.6762], ["Al", 0.6394, 0.7467, 0.3665], ["O", 0.8617, 0.4345, 0.5866], ["O", 0.7797, 0.5298, 0.7018], ["Al", 0.0128, 0.477, 0.3745], ["Ga", 0.1157, 0.413, 0.8412], ["O", 0.2497, 0.3592, 0.417], ["O", 0.2115, 0.0917, 0.4701], ["Ga", 0.6153, 0.6613, 0.5852], ["O", 0.4872, 0.0839, 0.4874], ["Al", 0.2987, 0.2915, 0.8535], ["O", 0.6978, 0.3885, 0.3419], ["Al", 0.7929, 0.5846, 0.7665], ["Al", 0.5839, 0.0579, 0.8783], ["O", 0.085, 0.545, 0.5273], ["Al", 0.0587, 0.5114, 0.5989], ["Ga", 0.3704, 0.0123, 0.2979], ["O", 0.7402, 0.9336, 0.7552], ["O", 0.9563, 0.296, 0.3618], ["O", 0.7781, 0.1125, 0.6463], ["Ga", 0.1332, 0.8959, 0.7799], ["O", 0.1954, 0.7857, 0.4496], ["Ga", 0.5967, 0.3996, 0.6685], ["O", 0.1943, 0.5907, 0.3761], ["O", 0.7055, 0.6806, 0.7695], ["O", 0.0496, 0.8634, 0.4018], ["O", 0.1751, 0.7196, 0.7125], ["O", 0.5382, 0.2658, 0.7547], ["Al", 0.7268, 0.0027, 0.5853], ["O", 0.4341, 0.6819, 0.7675], ["Al", 0.2866, 0.1341, 0.6162], ["O", 0.2091, 0.8812, 0.839], ["O", 0.2665, 0.9874, 0.7255], ["O", 0.4563, 0.4308, 0.8109], ["Al", 0.522, 0.7766, 0.4909], ["O", 0.9948, 0.6909, 0.6306], ["Al", 0.1574, 0.2212, 0.4596], ["Al", 0.8159, 0.3406, 0.8229], ["Ga", 0.8989, 0.4438, 0.5055], ["O", 0.2823, 0.9891, 0.2361], ["O", 0.4809, 0.4834, 0.6948], ["Ga", 0.5084, 0.5631, 0.7613], ["O", 0.6048, 0.8245, 0.6024], ["Al", 0.0239, 0.3724, 0.7259], ["O", 0.6333, 0.5025, 0.6054], ["O", 0.9269, 0.8526, 0.4893], ["O", 0.5372, 0.0131, 0.7287], ["O", 0.2149, 0.6792, 0.6044], ["Al", 0.5861, 0.96, 0.3797], ["Ga", 0.442, 0.0198, 0.5591], ["O", 0.7589, 0.4701, 0.8174], ["Ga", 0.8479, 0.9608, 0.4682], ["O", 0.2147, 0.8466, 0.3207], ["Al", 0.1073, 0.1552, 0.7711], ["O", 0.0042, 0.3287, 0.6041], ["O", 0.9195, 0.0478, 0.5808], ["O", 0.6153, 0.8663, 0.3315], ["O", 0.6731, 0.2732, 0.6651], ["O", 0.6445, 0.2112, 0.84], ["O", 0.7956, 0.8746, 0.4039], ["Al", 0.6582, 0.1015, 0.4926], ["Al", 0.1113, 0.8953, 0.4718], ["O", 0.4301, 0.0179, 0.9094], ["O", 0.7044, 0.1059, 0.4208], ["O", 0.1195, 0.9701, 0.6159], ["O", 0.5075, 0.0512, 0.348], ["Ga", 0.2725, 0.6224, 0.7238], ["O", 0.0056, 0.9695, 0.7781], ["O", 0.1312, 0.2598, 0.8244], ["O", 0.6322, 0.0881, 0.5659], ["Ga", 0.5598, 0.3309, 0.8266], ["Al", 0.9395, 0.9153, 0.6163], ["Ga", 0.1118, 0.8648, 0.2633], ["O", 0.7357, 0.0687, 0.9028], ["Al", 0.847, 0.8466, 0.7474], ["O", 0.8275, 0.2495, 0.5005], ["Al", 0.404, 0.7326, 0.6069], ["Al", 0.2988, 0.3623, 0.6753], ["O", 0.437, 0.383, 0.4974], ["O", 0.8799, 0.9123, 0.6807], ["O", 0.3778, 0.1518, 0.5578], ["O", 0.974, 0.1419, 0.4467], ["O", 0.7684, 0.6991, 0.3391], ["Al", 0.0682, 0.2256, 0.5808], ["O", 0.4116, 0.2296, 0.6655], ["O", 0.2072, 0.453, 0.689], ["O", 0.4385, 0.2673, 0.8813], ["O", 0.3467, 0.6038, 0.4822], ["Ga", 0.307, 0.0541, 0.8741], ["O", 0.9623, 0.7311, 0.7508], ["Ga", 0.3547, 0.9004, 0.6931], ["O", 0.2355, 0.2328, 0.723], ["O", 0.9649, 0.6026, 0.3578], ["Ga", 0.5562, 0.8774, 0.767], ["Al", 0.7844, 0.5567, 0.3645], ["H", 0.9337, 0.9265, 0.2769], ["H", 0.9667, 0.6819, 0.2077], ["H", 0.0151, 0.2646, 0.3462], ["H", 0.407, 0.2498, 0.2875], ["H", 0.819, 0.1601, 0.9016], ["H", 0.4056, 0.8677, 0.8366], ["H", 0.3345, 0.5246, 0.9024], ["H", 0.0929, 0.0708, 0.8926]]}, "structure_after_r2scan": {"lattice_angstrom": [[11.0, 0.0, 0.0], [-5.5, 9.526, 0.0], [0.0, 0.0, 25.642]], "sites_fractional": [["Mo", 0.0722, 0.6285, 0.0657], ["S", 0.7374, 0.2932, 0.0048], ["S", 0.7381, 0.2953, 0.1269], ["Mo", 0.2387, 0.9621, 0.0671], ["S", 0.9047, 0.6288, 0.0049], ["S", 0.904, 0.6267, 0.1257], ["Mo", 0.0722, 0.1287, 0.0676], ["S", 0.7382, 0.7959, 0.0057], ["S", 0.7384, 0.7949, 0.1278], ["Mo", 0.2378, 0.4616, 0.0669], ["S", 0.9064, 0.1278, 0.0064], ["S", 0.9048, 0.1294, 0.1279], ["Mo", 0.4047, 0.7955, 0.0669], ["S", 0.0722, 0.4613, 0.0051], ["S", 0.0708, 0.4624, 0.1272], ["Mo", 0.4048, 0.2958, 0.0672], ["S", 0.0717, 0.9621, 0.0064], ["S", 0.0713, 0.9604, 0.1282], ["Mo", 0.5722, 0.6288, 0.0666], ["S", 0.2377, 0.2949, 0.0064], ["S", 0.2385, 0.2961, 0.1284], ["Mo", 0.7382, 0.9618, 0.0671], ["S", 0.4048, 0.6284, 0.0059], ["S", 0.4052, 0.6285, 0.1275], ["Mo", 0.5709, 0.1281, 0.0665], ["S", 0.2396, 0.7968, 0.0054], ["S", 0.2371, 0.794, 0.1275], ["Mo", 0.7372, 0.4605, 0.0656], ["S", 0.4041, 0.1301, 0.0066], ["S", 0.4056, 0.1292, 0.1278], ["Mo", 0.9045, 0.7952, 0.0665], ["S", 0.5701, 0.4614, 0.0054], ["S", 0.573, 0.4624, 0.1274], ["Mo", 0.905, 0.2952, 0.0663], ["S", 0.5717, 0.9609, 0.0064], ["S", 0.571, 0.962, 0.1279], ["Ga", 0.8535, 0.059, 0.7006], ["O", 0.8387, 0.2932, 0.7565], ["O", 0.4083, 0.1913, 0.3162], ["O", 0.4277, 0.823, 0.5375], ["O", 0.8573, 0.58, 0.5151], ["O", 0.7199, 0.9595, 0.505], ["Ga", 0.3577, 0.4664, 0.5271], ["O", 0.1818, 0.8471, 0.5354], ["O", 0.9648, 0.4302, 0.4348], ["Al", 0.7924, 0.6771, 0.484], ["O", 0.5239, 0.8318, 0.4281], ["O", 0.1791, 0.3056, 0.5206], ["O", 0.1421, 0.5005, 0.7754], ["O", 0.2838, 0.1468, 0.7994], ["Al", 0.4209, 0.1979, 0.4881], ["O", 0.4324, 0.7748, 0.6755], ["O", 0.8372, 0.7637, 0.5861], ["Ga", 0.1613, 0.7603, 0.3824], ["O", 0.2057, 0.1271, 0.8994], ["Ga", 0.3383, 0.5639, 0.4105], ["Al", 0.8457, 0.3036, 0.633], ["O", 0.4967, 0.2737, 0.4228], ["Al", 0.0036, 0.6341, 0.6963], ["Al", 0.8997, 0.2443, 0.4304], ["Al", 0.9428, 0.861, 0.3603], ["O", 0.9917, 0.6788, 0.244], ["Al", 0.2404, 0.7247, 0.5122], ["Al", 0.1781, 0.8322, 0.6042], ["O", 0.3596, 0.958, 0.623], ["O", 0.0273, 0.9292, 0.2981], ["O", 0.5152, 0.5928, 0.3878], ["O", 0.0093, 0.2036, 0.7285], ["Al", 0.3705, 0.1801, 0.7353], ["Ga", 0.562, 0.2379, 0.3629], ["O", 0.726, 0.568, 0.4274], ["Al", 0.6644, 0.2075, 0.7288], ["Ga", 0.8455, 0.5933, 0.5892], ["O", 0.4277, 0.5773, 0.5865], ["Ga", 0.518, 0.4518, 0.4295], ["O", 0.642, 0.6892, 0.5069], ["O", 0.2883, 0.4451, 0.8825], ["O", 0.9667, 0.3803, 0.8648], ["O", 0.5189, 0.9108, 0.833], ["O", 0.2395, 0.2636, 0.6154], ["O", 0.991, 0.4632, 0.6757], ["Al", 0.6632, 0.7523, 0.3637], ["O", 0.8797, 0.4399, 0.5861], ["O", 0.7986, 0.5362, 0.7027], ["Al", 0.0323, 0.4833, 0.373], ["Ga", 0.1342, 0.4193, 0.8412], ["O", 0.2873, 0.373, 0.4191], ["O", 0.2297, 0.0976, 0.47], ["Ga", 0.6358, 0.6684, 0.585], ["O", 0.5063, 0.09, 0.4865], ["Al", 0.3113, 0.2906, 0.8521], ["O", 0.7145, 0.3904, 0.3422], ["Al", 0.8131, 0.5911, 0.7677], ["Al", 0.599, 0.0585, 0.8798], ["O", 0.1038, 0.551, 0.5284], ["Al", 0.0773, 0.5178, 0.6003], ["Ga", 0.3862, 0.0133, 0.2977], ["O", 0.7556, 0.9379, 0.7547], ["O", 0.967, 0.3023, 0.3597], ["O", 0.7956, 0.118, 0.6456], ["Ga", 0.1567, 0.9152, 0.7817], ["O", 0.2114, 0.7883, 0.4508], ["Ga", 0.6166, 0.4067, 0.6687], ["O", 0.214, 0.5969, 0.3753], ["O", 0.7234, 0.6855, 0.7697], ["O", 0.0743, 0.8731, 0.4007], ["O", 0.1941, 0.7248, 0.7107], ["O", 0.5531, 0.2681, 0.7542], ["Al", 0.7468, 0.0091, 0.5848], ["O", 0.4522, 0.6863, 0.767], ["Al", 0.3064, 0.1406, 0.6158], ["O", 0.2358, 0.8937, 0.839], ["O", 0.2839, 0.9935, 0.7243], ["O", 0.472, 0.4316, 0.8102], ["Al", 0.5404, 0.7827, 0.4911], ["O", 0.0139, 0.6958, 0.6304], ["Al", 0.1785, 0.229, 0.4587], ["Al", 0.8313, 0.342, 0.8234], ["Ga", 0.9197, 0.4487, 0.5054], ["O", 0.3004, 0.9805, 0.2351], ["O", 0.5001, 0.4897, 0.6946], ["Ga", 0.5267, 0.5677, 0.7618], ["O", 0.6241, 0.8309, 0.6016], ["Al", 0.0421, 0.3786, 0.7254], ["O", 0.6541, 0.5101, 0.6056], ["O", 0.9428, 0.8553, 0.487], ["O", 0.5556, 0.0183, 0.7281], ["O", 0.2349, 0.6862, 0.6036], ["Al", 0.6, 0.9623, 0.3797], ["Ga", 0.4615, 0.0257, 0.559], ["O", 0.774, 0.4716, 0.8174], ["Ga", 0.8679, 0.9669, 0.4655], ["O", 0.2376, 0.845, 0.3214], ["Al", 0.1255, 0.1623, 0.7693], ["O", 0.0222, 0.3341, 0.6035], ["O", 0.9391, 0.054, 0.5803], ["O", 0.6312, 0.8701, 0.3318], ["O", 0.6913, 0.2792, 0.6648], ["O", 0.6606, 0.2121, 0.8411], ["O", 0.8199, 0.8831, 0.4004], ["Al", 0.6755, 0.1047, 0.4914], ["Al", 0.1292, 0.9004, 0.4716], ["O", 0.449, 0.0195, 0.9135], ["O", 0.7232, 0.1085, 0.4196], ["O", 0.1386, 0.9769, 0.6164], ["O", 0.5242, 0.0554, 0.3477], ["Ga", 0.2911, 0.628, 0.7234], ["O", 0.0207, 0.9764, 0.7769], ["O", 0.1467, 0.2651, 0.823], ["O", 0.652, 0.0934, 0.5648], ["Ga", 0.5759, 0.3321, 0.8261], ["Al", 0.9583, 0.9212, 0.6163], ["Ga", 0.1344, 0.8442, 0.2608], ["O", 0.7451, 0.0577, 0.9034], ["Al", 0.8629, 0.8514, 0.7471], ["O", 0.8424, 0.2546, 0.4986], ["Al", 0.4233, 0.7382, 0.607], ["Al", 0.3187, 0.3719, 0.6735], ["O", 0.459, 0.3881, 0.4986], ["O", 0.895, 0.9166, 0.6801], ["O", 0.3965, 0.1563, 0.5574], ["O", 0.9952, 0.1501, 0.4449], ["O", 0.7889, 0.7026, 0.3376], ["Al", 0.0876, 0.2325, 0.58], ["O", 0.4318, 0.2365, 0.6646], ["O", 0.2259, 0.4609, 0.6873], ["O", 0.4502, 0.2633, 0.8792], ["O", 0.3664, 0.6093, 0.4827], ["Ga", 0.3268, 0.0563, 0.8797], ["O", 0.983, 0.7369, 0.7521], ["Ga", 0.3725, 0.9058, 0.6929], ["O", 0.2513, 0.2392, 0.7197], ["O", 0.9811, 0.6082, 0.3603], ["Ga", 0.5721, 0.8823, 0.7673], ["Al", 0.7994, 0.5586, 0.3647], ["H", 0.9591, 0.9183, 0.272], ["H", 0.9752, 0.6599, 0.2068], ["H", 0.9632, 0.2505, 0.3291], ["H", 0.4112, 0.249, 0.2874], ["H", 0.833, 0.1444, 0.9039], ["H", 0.417, 0.874, 0.8353], ["H", 0.3485, 0.5234, 0.9044], ["H", 0.1062, 0.0688, 0.8939]]}, "definitions": "The barrier for holes is the channel's valence edge less the insulator's, and that for electrons is the insulator's conduction edge less the channel's. By our own rule, the glass's valence edge passes over one filled level for every 20 anions, which in oxides usually puts it 0.2 to 0.7 eV under the highest, and with nitrogen can put it further. Its conduction edge passes over up to as many empty levels that are spread over fewer than ten atoms.", "run_times": ["r²SCAN and HSE06 on the channel in our DFT code, 2 runs (3 to 12 atoms): 8 to 30 s each on 16 vCPUs (AMD EPYC, Intel Xeon).", "melt, quench and vibrations of the glass with PET-MAD, 6 runs (125 atoms): 2,132 to 4,314 s each on 4 vCPUs (AMD EPYC).", "r²SCAN relaxation of the glass in our DFT code, 6 runs (125 atoms): 94 to 353 s each on 16 vCPUs (AMD EPYC, Intel Xeon).", "levels of the glass in our DFT code, once with HSE06 and twice with dielectric-dependent PBE0, 6 runs (125 atoms): 272 to 484 s each on 16 vCPUs (AMD EPYC, Intel Xeon).", "melt and quench of the film with PET-MAD, 16 runs (147 atoms): 997 to 3,388 s each on 4 vCPUs (AMD EPYC, Intel Xeon).", "relaxation of the sheet on the film with PET-MAD and D3, 16 runs (183 atoms): 475 to 765 s each on 4 vCPUs (AMD EPYC).", "r²SCAN+rVV10 relaxation of the stack in our DFT code, 16 runs (183 atoms): 52 to 253 s each on 16 vCPUs (AMD EPYC, Intel Xeon)."]}